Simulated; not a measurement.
{"formula": "La6Sn2SbTe3", "space_group": "C2/m", "property": "Mössbauer parameters", "of": {"nucleus": "121Sb"}, "method": {"name": "r²SCAN+rVV10", "program": "dft", "known_error": "In our tests its isomer shifts missed 16 measured ones by 0.5 mm/s on average, and its quadrupole couplings missed 83 measured ones of various elements, three of them Sb's, by 10% in the median."}, "notes": ["The parameters are for atoms at rest. Velocities are for the γ ray of 37.13 keV. The coupling is eQVzz, for the ground level's tabulated quadrupole moment Q of −543 mb (Stone, IAEA, INDC(NDS)-0833, 2021).", "The isomer shift is against InSb, from the density at the nucleus by a straight line that is fitted to the measured shifts of 16 sites. In our tests that line put InSb itself at +0.47 mm/s, and not at zero. How well it ranks similar crystals hasn't been tested.", "Spin–orbit coupling is left out, which can move the gradients at and beside Sn, Sb and Te. In our tests it moved some heavy elements' by next to nothing, and Bi's in Bi₂Se₃ by over half."], "caution": "Some of these results are doubtful; see the notes after them.", "structure": {"cell": {"a": 20.114, "b": 4.617, "c": 9.237, "beta": 103.17}, "sites": [["La", "4i", 0.1652, 0, 0.0908], ["La", "4i", 0.1692, 0, 0.577], ["La", "4i", 0.4966, 0, 0.754], ["Sn", "4i", 0.3338, 0, 0.6679], ["Sb", "2a", 0, 0, 0], ["Te", "2c", 0, 0, 0.5], ["Te", "4i", 0.3344, 0, 0.1665]], "relaxed_in": "r²SCAN+rVV10", "starting_structure": "a calculated one from the Alexandria database"}, "values": {"sites": {"Sb": {"isomer_shift_mm_per_s": 1.17, "quadrupole_coupling_mm_per_s": -1.0, "Vzz_1e21_V_per_m2": 2.29, "asymmetry": 0.66, "Vzz_axis": "at 54° to its shortest bond (to La)"}}}, "ground_state": {"method": "r²SCAN+rVV10", "program": "dft", "energy_above_hull_meV_per_atom": 5, "magnetic_order": "none"}, "notes_on_the_results": {"notes": ["At Sb, a coarser mesh of k-points changes the quadrupole coupling by 0.07 mm/s.", "By Löwdin's projections, Sb's valence shell holds 1.53 s and 3.90 p electrons, of which the p orbital along the axis of Vzz holds 1.31 electrons, and the two across it 1.30 each on average. These counts move charge from anions to cations, so they compare only between sites with like neighbours, and to about 0.03 electron. In our tests an imbalance of under 0.2 electron followed the gradient poorly. In a few test crystals an s electron was worth about −19 mm/s of shift, and a p electron +1."]}, "run_times": {"this_property": ["r²SCAN+rVV10 single point with electric field gradients, 2 runs (12 atoms): 22 s (240 k-points) and 35 s (540 k-points) on 16 vCPUs (AMD EPYC).", "r²SCAN+rVV10 single point (12 atoms, 240 k-points): 33 s on 16 vCPUs (AMD EPYC).", "Together these used 24 vCPU-minutes."]}}